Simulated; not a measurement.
{"material": "amorphous Zr₀.₈Al₀.₂O₁.₉ on 4H-SiC", "family": "amorphous insulators on GaN and silicon carbide", "design": {"channel": "4H-SiC", "host": "Zr", "guest": "Al", "share": 0.2, "nitrogen": 0}, "what": "one periodic stack of partly crystallised Zr₀.₈Al₀.₂O₁.₉ and 4H-SiC(0001), with two interfaces", "formula": "Al6Zr24C120H24O69Si120", "method": "Quenched from the melt with the learned potential PET-MAD, and partly relaxed in r²SCAN with the channel's inner planes held. The barriers use this stack's line-up, HSE06 edges for the channel, and dielectric-dependent PBE0 edges for the vibrating glass. The channel is two mirrored halves, whose backs are capped with hydrogen and face each other across a gap.", "check_against_measurements": {"summary": "Barriers for holes were compared with 18 photoemission values from three groups, mostly of simple oxides on GaN. A change of insulator within one group's values was 0.63 eV off, against 1.03 eV for predicting no change, but among the metal oxides alone it was hardly better than predicting no change. Barriers for electrons failed the same check (1.6 eV off, no better than no change), and oxynitrides, the interface's own dipole and the other properties are unchecked.", "properties": {"barrier for holes": {"bar": "missed, with an error in a change of 0.63 eV, where 0.5 was allowed and predicting no change gives 1.03", "least_change_taken_as_resolved": "0.65 eV"}}, "failed": {"barrier for electrons": "an error in a change of 1.63 eV, against a bar of 0.50 and 1.60 for predicting no change"}}, "known_limit": "Against 12 measured cases on GaN and SiC, ten of this method's conduction edges were within about 0.8 eV, as often high as low. MgO's was about 3 eV too low, and that of an oxide of Al and Ti 1.5 eV too high. So a change in the barrier for electrons between insulators was no better than predicting none.", "caveats": ["By our own rule, a cell is partly crystallised if its cations' strongest Bragg peak is over half a perfect crystal's. Glassy ones have 0.15 to 0.4 of it, and some lie between.", "The hybrid's gaps of these glasses can miss those of real films by about 2 eV either way. Silica's is 9.9 eV against a measured 8.9 (Afanas'ev and Stesmans, 2000), and MgO's barriers on GaN are 2.3 eV for holes and 0.1 for electrons, against a measured 1.2 and 2.8 (Supardan and colleagues, 2019)."], "quench_ps": 13.8, "partly_crystallised": true, "strongest_bragg_peak_of_the_cations": 0.58, "barriers_ev": {"electrons": 0.564, "holes": 2.098}, "r2scan_gap_at_one_k_point_ev": 2.936, "largest_force_left_ev_angstrom": 0.036, "structure_from_learned_potential": {"lattice_angstrom": [[9.228, 5.328, 0.0], [-9.228, 5.328, 0.0], [0.0, 0.0, 43.345]], "sites_fractional": [["Si", 0.0045, 0.4998, 0.6333], ["Si", 0.1681, 0.8332, 0.6322], ["Si", 0.0014, 0.9984, 0.6325], ["Si", 0.167, 0.3318, 0.6321], ["Si", 0.3349, 0.6657, 0.6335], ["Si", 0.3349, 0.167, 0.6323], ["Si", 0.5023, 0.5002, 0.6318], ["Si", 0.6678, 0.8317, 0.6323], ["Si", 0.5027, 0.9988, 0.6326], ["Si", 0.669, 0.3325, 0.6321], ["Si", 0.835, 0.6667, 0.6322], ["Si", 0.8354, 0.1672, 0.6324], ["C", 0.1695, 0.6672, 0.6183], ["C", 0.3358, 0.0003, 0.6184], ["C", 0.1681, 0.1653, 0.6178], ["C", 0.3342, 0.4999, 0.6184], ["C", 0.5006, 0.832, 0.6181], ["C", 0.5017, 0.3324, 0.6178], ["C", 0.6685, 0.6663, 0.6175], ["C", 0.8352, 0.9996, 0.6185], ["C", 0.6676, 0.1656, 0.6179], ["C", 0.836, 0.4992, 0.6187], ["C", 0.002, 0.8332, 0.6176], ["C", 0.0015, 0.3331, 0.6178], ["Si", 0.1672, 0.6667, 0.5745], ["Si", 0.3338, 0.0001, 0.5744], ["Si", 0.1668, 0.1663, 0.5742], ["Si", 0.3333, 0.5003, 0.5745], ["Si", 0.4997, 0.8329, 0.5744], ["Si", 0.5002, 0.333, 0.5742], ["Si", 0.6669, 0.6667, 0.5742], ["Si", 0.8337, 1.0, 0.5745], ["Si", 0.6666, 0.1664, 0.5743], ["Si", 0.8339, 0.4998, 0.5746], ["Si", 0.0003, 0.8334, 0.5742], ["Si", 0.0001, 0.3334, 0.5743], ["C", 0.1667, 0.5, 0.5598], ["C", 0.3333, 0.8333, 0.5598], ["C", 0.1667, 1.0, 0.5598], ["C", 0.3333, 0.3333, 0.5598], ["C", 0.5, 0.6667, 0.5598], ["C", 0.5, 0.1667, 0.5598], ["C", 0.6667, 0.5, 0.5598], ["C", 0.8333, 0.8333, 0.5598], ["C", 0.6667, 1.0, 0.5598], ["C", 0.8333, 0.3333, 0.5598], ["C", 0.0, 0.6667, 0.5598], ["C", 0.0, 0.1667, 0.5598], ["Si", 0.1667, 0.5, 0.5161], ["Si", 0.3333, 0.8333, 0.5161], ["Si", 0.1667, 1.0, 0.5161], ["Si", 0.3333, 0.3333, 0.5161], ["Si", 0.5, 0.6667, 0.5161], ["Si", 0.5, 0.1667, 0.5161], ["Si", 0.6667, 0.5, 0.5161], ["Si", 0.8333, 0.8333, 0.5161], ["Si", 0.6667, 1.0, 0.5161], ["Si", 0.8333, 0.3333, 0.5161], ["Si", 0.0, 0.6667, 0.5161], ["Si", 0.0, 0.1667, 0.5161], ["C", 0.1667, 0.6667, 0.5015], ["C", 0.3333, 0.0, 0.5015], ["C", 0.1667, 0.1667, 0.5015], ["C", 0.3333, 0.5, 0.5015], ["C", 0.5, 0.8333, 0.5015], ["C", 0.5, 0.3333, 0.5015], ["C", 0.6667, 0.6667, 0.5015], ["C", 0.8333, 0.0, 0.5015], ["C", 0.6667, 0.1667, 0.5015], ["C", 0.8333, 0.5, 0.5015], ["C", 0.0, 0.8333, 0.5015], ["C", 0.0, 0.3333, 0.5015], ["Si", 0.1667, 0.6667, 0.458], ["Si", 0.3333, 0.0, 0.458], ["Si", 0.1667, 0.1667, 0.458], ["Si", 0.3333, 0.5, 0.458], ["Si", 0.5, 0.8333, 0.458], ["Si", 0.5, 0.3333, 0.458], ["Si", 0.6667, 0.6667, 0.458], ["Si", 0.8333, 0.0, 0.458], ["Si", 0.6667, 0.1667, 0.458], ["Si", 0.8333, 0.5, 0.458], ["Si", 0.0, 0.8333, 0.458], ["Si", 0.0, 0.3333, 0.458], ["C", 1.0, 0.5, 0.4436], ["C", 0.1667, 0.8333, 0.4436], ["C", 0.0, 0.0, 0.4436], ["C", 0.1667, 0.3333, 0.4436], ["C", 0.3333, 0.6667, 0.4436], ["C", 0.3333, 0.1667, 0.4436], ["C", 0.5, 0.5, 0.4436], ["C", 0.6667, 0.8333, 0.4436], ["C", 0.5, 1.0, 0.4436], ["C", 0.6667, 0.3333, 0.4436], ["C", 0.8333, 0.6667, 0.4436], ["C", 0.8333, 0.1667, 0.4436], ["Si", 1.0, 0.5, 0.3999], ["Si", 0.1667, 0.8333, 0.3999], ["Si", 0.0, 0.0, 0.3999], ["Si", 0.1667, 0.3333, 0.3999], ["Si", 0.3333, 0.6667, 0.3999], ["Si", 0.3333, 0.1667, 0.3999], ["Si", 0.5, 0.5, 0.3999], ["Si", 0.6667, 0.8333, 0.3999], ["Si", 0.5, 1.0, 0.3999], ["Si", 0.6667, 0.3333, 0.3999], ["Si", 0.8333, 0.6667, 0.3999], ["Si", 0.8333, 0.1667, 0.3999], ["C", 0.1667, 0.6667, 0.3853], ["C", 0.3333, 0.0, 0.3853], ["C", 0.1667, 0.1667, 0.3853], ["C", 0.3333, 0.5, 0.3853], ["C", 0.5, 0.8333, 0.3853], ["C", 0.5, 0.3333, 0.3853], ["C", 0.6667, 0.6667, 0.3853], ["C", 0.8333, 0.0, 0.3853], ["C", 0.6667, 0.1667, 0.3853], ["C", 0.8333, 0.5, 0.3853], ["C", 0.0, 0.8333, 0.3853], ["C", 0.0, 0.3333, 0.3853], ["H", 0.1667, 0.6667, 0.3606], ["H", 0.3333, 0.0, 0.3606], ["H", 0.1667, 0.1667, 0.3606], ["H", 0.3333, 0.5, 0.3606], ["H", 0.5, 0.8333, 0.3606], ["H", 0.5, 0.3333, 0.3606], ["H", 0.6667, 0.6667, 0.3606], ["H", 0.8333, 0.0, 0.3606], ["H", 0.6667, 0.1667, 0.3606], ["H", 0.8333, 0.5, 0.3606], ["H", 0.0, 0.8333, 0.3606], ["H", 0.0, 0.3333, 0.3606], ["Si", 0.9996, 0.506, 0.999], ["Si", 0.1674, 0.8404, 0.9992], ["Si", 0.9968, 0.0053, 0.0007], ["Si", 0.1627, 0.3379, 0.0009], ["Si", 0.3316, 0.6712, 0.9998], ["Si", 0.3279, 0.1723, 0.9991], ["Si", 0.5023, 0.5049, 0.0005], ["Si", 0.6622, 0.8363, 0.9997], ["Si", 0.4954, 0.0075, 0.9978], ["Si", 0.6664, 0.338, 0.9998], ["Si", 0.8346, 0.6728, 0.0003], ["Si", 0.8315, 0.1727, 0.9995], ["C", 0.1654, 0.6719, 0.0138], ["C", 0.3309, 0.0065, 0.0139], ["C", 0.1639, 0.1712, 0.0149], ["C", 0.3337, 0.5044, 0.0142], ["C", 0.4975, 0.8397, 0.0134], ["C", 0.4977, 0.3357, 0.014], ["C", 0.6676, 0.6719, 0.0148], ["C", 0.829, 0.0036, 0.0142], ["C", 0.6637, 0.1697, 0.0137], ["C", 0.8335, 0.5052, 0.0142], ["C", 0.0004, 0.8382, 0.0143], ["C", 0.9977, 0.3393, 0.0147], ["Si", 0.1663, 0.6675, 0.0577], ["Si", 0.333, 0.0012, 0.0576], ["Si", 0.1664, 0.1673, 0.0582], ["Si", 0.3336, 0.5008, 0.058], ["Si", 0.4997, 0.8349, 0.0575], ["Si", 0.4994, 0.3333, 0.0578], ["Si", 0.667, 0.6676, 0.0582], ["Si", 0.8323, 0.0006, 0.0579], ["Si", 0.6658, 0.1668, 0.0575], ["Si", 0.8336, 0.5008, 0.0579], ["Si", 0.0002, 0.834, 0.058], ["Si", 0.9994, 0.3345, 0.058], ["C", 0.1667, 0.5, 0.0725], ["C", 0.3333, 0.8333, 0.0725], ["C", 0.1667, 1.0, 0.0725], ["C", 0.3333, 0.3333, 0.0725], ["C", 0.5, 0.6667, 0.0725], ["C", 0.5, 0.1667, 0.0725], ["C", 0.6667, 0.5, 0.0725], ["C", 0.8333, 0.8333, 0.0725], ["C", 0.6667, 1.0, 0.0725], ["C", 0.8333, 0.3333, 0.0725], ["C", 0.0, 0.6667, 0.0725], ["C", 0.0, 0.1667, 0.0725], ["Si", 0.1667, 0.5, 0.1162], ["Si", 0.3333, 0.8333, 0.1162], ["Si", 0.1667, 1.0, 0.1162], ["Si", 0.3333, 0.3333, 0.1162], ["Si", 0.5, 0.6667, 0.1162], ["Si", 0.5, 0.1667, 0.1162], ["Si", 0.6667, 0.5, 0.1162], ["Si", 0.8333, 0.8333, 0.1162], ["Si", 0.6667, 1.0, 0.1162], ["Si", 0.8333, 0.3333, 0.1162], ["Si", 0.0, 0.6667, 0.1162], ["Si", 0.0, 0.1667, 0.1162], ["C", 0.1667, 0.6667, 0.1307], ["C", 0.3333, 0.0, 0.1307], ["C", 0.1667, 0.1667, 0.1307], ["C", 0.3333, 0.5, 0.1307], ["C", 0.5, 0.8333, 0.1307], ["C", 0.5, 0.3333, 0.1307], ["C", 0.6667, 0.6667, 0.1307], ["C", 0.8333, 0.0, 0.1307], ["C", 0.6667, 0.1667, 0.1307], ["C", 0.8333, 0.5, 0.1307], ["C", 0.0, 0.8333, 0.1307], ["C", 0.0, 0.3333, 0.1307], ["Si", 0.1667, 0.6667, 0.1743], ["Si", 0.3333, 0.0, 0.1743], ["Si", 0.1667, 0.1667, 0.1743], ["Si", 0.3333, 0.5, 0.1743], ["Si", 0.5, 0.8333, 0.1743], ["Si", 0.5, 0.3333, 0.1743], ["Si", 0.6667, 0.6667, 0.1743], ["Si", 0.8333, 0.0, 0.1743], ["Si", 0.6667, 0.1667, 0.1743], ["Si", 0.8333, 0.5, 0.1743], ["Si", 0.0, 0.8333, 0.1743], ["Si", 0.0, 0.3333, 0.1743], ["C", 1.0, 0.5, 0.1887], ["C", 0.1667, 0.8333, 0.1887], ["C", 0.0, 0.0, 0.1887], ["C", 0.1667, 0.3333, 0.1887], ["C", 0.3333, 0.6667, 0.1887], ["C", 0.3333, 0.1667, 0.1887], ["C", 0.5, 0.5, 0.1887], ["C", 0.6667, 0.8333, 0.1887], ["C", 0.5, 1.0, 0.1887], ["C", 0.6667, 0.3333, 0.1887], ["C", 0.8333, 0.6667, 0.1887], ["C", 0.8333, 0.1667, 0.1887], ["Si", 1.0, 0.5, 0.2324], ["Si", 0.1667, 0.8333, 0.2324], ["Si", 0.0, 0.0, 0.2324], ["Si", 0.1667, 0.3333, 0.2324], ["Si", 0.3333, 0.6667, 0.2324], ["Si", 0.3333, 0.1667, 0.2324], ["Si", 0.5, 0.5, 0.2324], ["Si", 0.6667, 0.8333, 0.2324], ["Si", 0.5, 1.0, 0.2324], ["Si", 0.6667, 0.3333, 0.2324], ["Si", 0.8333, 0.6667, 0.2324], ["Si", 0.8333, 0.1667, 0.2324], ["C", 0.1667, 0.6667, 0.2469], ["C", 0.3333, 0.0, 0.2469], ["C", 0.1667, 0.1667, 0.2469], ["C", 0.3333, 0.5, 0.2469], ["C", 0.5, 0.8333, 0.2469], ["C", 0.5, 0.3333, 0.2469], ["C", 0.6667, 0.6667, 0.2469], ["C", 0.8333, 0.0, 0.2469], ["C", 0.6667, 0.1667, 0.2469], ["C", 0.8333, 0.5, 0.2469], ["C", 0.0, 0.8333, 0.2469], ["C", 0.0, 0.3333, 0.2469], ["H", 0.1667, 0.6667, 0.2716], ["H", 0.3333, 0.0, 0.2716], ["H", 0.1667, 0.1667, 0.2716], ["H", 0.3333, 0.5, 0.2716], ["H", 0.5, 0.8333, 0.2716], ["H", 0.5, 0.3333, 0.2716], ["H", 0.6667, 0.6667, 0.2716], ["H", 0.8333, 0.0, 0.2716], ["H", 0.6667, 0.1667, 0.2716], ["H", 0.8333, 0.5, 0.2716], ["H", 0.0, 0.8333, 0.2716], ["H", 0.0, 0.3333, 0.2716], ["Zr", 0.0613, 0.7013, 0.9248], ["O", 0.4767, 0.0183, 0.9603], ["Zr", 0.3708, 0.3522, 0.8764], ["O", 0.0725, 0.5277, 0.9022], ["O", 0.0234, 0.5046, 0.6706], ["O", 0.2501, 0.1485, 0.904], ["Zr", 0.3049, 0.3599, 0.7683], ["O", 0.8455, 0.829, 0.7344], ["O", 0.2738, 0.7225, 0.8373], ["O", 0.8039, 0.8809, 0.7924], ["O", 0.4327, 0.2887, 0.8372], ["O", 0.3375, 0.6669, 0.6722], ["O", 0.4912, 0.763, 0.8939], ["O", 0.8378, 0.19, 0.9621], ["O", 0.5447, 0.3413, 0.9019], ["Zr", 0.1459, 0.1731, 0.7004], ["O", 0.7816, 0.615, 0.7952], ["O", 0.1035, 0.9851, 0.8444], ["O", 0.1295, 0.3196, 0.7945], ["O", 0.3357, 0.1685, 0.6712], ["Zr", 0.156, 0.604, 0.7064], ["O", 0.3107, 0.1749, 0.9606], ["O", 0.0087, 0.9975, 0.6709], ["O", 0.9861, 0.0034, 0.9634], ["O", 0.0192, 0.1606, 0.7365], ["Zr", 0.4231, 0.8739, 0.8625], ["O", 0.1408, 0.8615, 0.7983], ["Al", 0.2147, 0.2505, 0.9359], ["O", 0.1727, 0.8472, 0.9609], ["O", 0.8492, 0.3193, 0.7347], ["Al", 0.1369, 0.7012, 0.8126], ["O", 0.5086, 0.5542, 0.8591], ["O", 0.6572, 0.8252, 0.6697], ["O", 0.81, 0.9301, 0.8934], ["O", 0.8404, 0.68, 0.9615], ["O", 0.6561, 0.6672, 0.9126], ["Zr", 0.29, 0.0703, 0.8176], ["O", 0.6621, 0.4988, 0.7301], ["Zr", 0.9765, 0.8041, 0.7023], ["O", 0.1645, 0.9973, 0.7185], ["O", 0.5198, 0.5156, 0.9626], ["O", 0.043, 0.2031, 0.9142], ["O", 0.2954, 0.183, 0.7801], ["O", 0.5379, 0.6967, 0.7375], ["O", 0.8445, 0.6777, 0.6695], ["O", 0.4303, 0.0179, 0.8302], ["O", 0.8298, 0.1732, 0.6698], ["O", 0.4987, 0.0752, 0.8912], ["Zr", 0.9622, 0.3291, 0.9297], ["O", 0.5131, 0.1715, 0.7185], ["O", 0.6546, 0.8218, 0.9616], ["Zr", 0.9335, 0.8039, 0.8191], ["O", 0.0126, 0.8713, 0.9102], ["O", 0.3385, 0.815, 0.7197], ["Zr", 0.7153, 0.1985, 0.703], ["O", 0.7669, 0.7251, 0.8489], ["Zr", 0.4585, 0.6423, 0.9321], ["Zr", 0.3375, 0.9902, 0.7022], ["O", 0.1619, 0.3179, 0.6696], ["Al", 0.7661, 0.9946, 0.8188], ["O", 0.9763, 0.3789, 0.8351], ["Al", 0.6309, 0.2554, 0.8828], ["Zr", 0.6788, 0.6469, 0.7579], ["Al", 0.0506, 0.2692, 0.8319], ["O", 0.3335, 0.4321, 0.9168], ["Zr", 0.9271, 0.4809, 0.866], ["O", 0.6751, 0.0023, 0.7236], ["O", 0.1733, 0.2736, 0.8587], ["Zr", 0.8384, 0.8553, 0.9341], ["O", 0.1529, 0.3335, 0.9634], ["O", 0.1709, 0.8391, 0.6705], ["O", 0.3352, 0.3225, 0.7233], ["O", 0.256, 0.8405, 0.9025], ["O", 0.503, 0.9961, 0.6712], ["O", 0.8042, 0.2918, 0.8971], ["Zr", 0.0295, 0.0527, 0.881], ["O", 0.8585, 0.5728, 0.9061], ["Zr", 0.6776, 0.4968, 0.932], ["Zr", 0.5209, 0.8052, 0.7029], ["O", 0.6187, 0.8871, 0.8434], ["Zr", 0.3499, 0.0285, 0.9269], ["Zr", 0.6198, 0.501, 0.8287], ["Zr", 0.9972, 0.3806, 0.7691], ["O", 0.6651, 0.3268, 0.6707], ["O", 0.0034, 0.5125, 0.9605], ["O", 0.9217, 0.0877, 0.8415], ["O", 0.3353, 0.6706, 0.9621], ["O", 0.9905, 0.6625, 0.8396], ["O", 0.0305, 0.6744, 0.7223], ["Al", 0.6477, 0.7648, 0.8732], ["O", 0.4991, 0.5002, 0.7877], ["O", 0.6723, 0.3539, 0.9625], ["O", 0.8112, 0.1242, 0.7875], ["Zr", 0.8309, 0.01, 0.7521], ["O", 0.167, 0.4679, 0.7384], ["Zr", 0.5228, 0.3649, 0.6999], ["O", 0.0615, 0.5684, 0.7845], ["O", 0.7082, 0.389, 0.8517], ["O", 0.507, 0.4933, 0.6692]]}, "structure_after_r2scan": {"lattice_angstrom": [[9.228, 5.328, 0.0], [-9.228, 5.328, 0.0], [0.0, 0.0, 43.345]], "sites_fractional": [["Si", 0.0022, 0.4991, 0.6322], ["Si", 0.1673, 0.8322, 0.6321], ["Si", 0.0002, 0.9986, 0.6325], ["Si", 0.1659, 0.331, 0.6321], ["Si", 0.3349, 0.6659, 0.6328], ["Si", 0.3335, 0.1668, 0.6323], ["Si", 0.5004, 0.5002, 0.6318], ["Si", 0.6668, 0.8318, 0.6323], ["Si", 0.5017, 0.9986, 0.6325], ["Si", 0.6675, 0.3332, 0.6319], ["Si", 0.8338, 0.6663, 0.6321], ["Si", 0.8344, 0.1677, 0.6323], ["C", 0.1687, 0.6669, 0.618], ["C", 0.3347, 0.0, 0.6185], ["C", 0.1669, 0.1649, 0.6178], ["C", 0.333, 0.4993, 0.6182], ["C", 0.5004, 0.8325, 0.6179], ["C", 0.5004, 0.3326, 0.6178], ["C", 0.6673, 0.6662, 0.6177], ["C", 0.8341, 0.9997, 0.6186], ["C", 0.6666, 0.166, 0.6179], ["C", 0.8344, 0.4992, 0.6182], ["C", 0.0013, 0.8331, 0.6178], ["C", 0.0008, 0.3327, 0.6176], ["Si", 0.1671, 0.6667, 0.5743], ["Si", 0.3336, 0.0, 0.5744], ["Si", 0.1666, 0.1661, 0.5742], ["Si", 0.333, 0.5, 0.5744], ["Si", 0.4998, 0.8331, 0.5743], ["Si", 0.4999, 0.333, 0.5742], ["Si", 0.6667, 0.6666, 0.5742], ["Si", 0.8335, 0.9999, 0.5745], ["Si", 0.6665, 0.1664, 0.5743], ["Si", 0.8334, 0.4997, 0.5744], ["Si", 0.0003, 0.8334, 0.5742], ["Si", 0.0001, 0.3331, 0.5742], ["C", 0.1667, 0.5, 0.5598], ["C", 0.3333, 0.8333, 0.5598], ["C", 0.1667, 1.0, 0.5598], ["C", 0.3333, 0.3333, 0.5598], ["C", 0.5, 0.6667, 0.5598], ["C", 0.5, 0.1667, 0.5598], ["C", 0.6667, 0.5, 0.5598], ["C", 0.8333, 0.8333, 0.5598], ["C", 0.6667, 1.0, 0.5598], ["C", 0.8333, 0.3333, 0.5598], ["C", 0.0, 0.6667, 0.5598], ["C", 0.0, 0.1667, 0.5598], ["Si", 0.1667, 0.5, 0.5161], ["Si", 0.3333, 0.8333, 0.5161], ["Si", 0.1667, 1.0, 0.5161], ["Si", 0.3333, 0.3333, 0.5161], ["Si", 0.5, 0.6667, 0.5161], ["Si", 0.5, 0.1667, 0.5161], ["Si", 0.6667, 0.5, 0.5161], ["Si", 0.8333, 0.8333, 0.5161], ["Si", 0.6667, 1.0, 0.5161], ["Si", 0.8333, 0.3333, 0.5161], ["Si", 0.0, 0.6667, 0.5161], ["Si", 0.0, 0.1667, 0.5161], ["C", 0.1667, 0.6667, 0.5015], ["C", 0.3333, 0.0, 0.5015], ["C", 0.1667, 0.1667, 0.5015], ["C", 0.3333, 0.5, 0.5015], ["C", 0.5, 0.8333, 0.5015], ["C", 0.5, 0.3333, 0.5015], ["C", 0.6667, 0.6667, 0.5015], ["C", 0.8333, 0.0, 0.5015], ["C", 0.6667, 0.1667, 0.5015], ["C", 0.8333, 0.5, 0.5015], ["C", 0.0, 0.8333, 0.5015], ["C", 0.0, 0.3333, 0.5015], ["Si", 0.1667, 0.6667, 0.458], ["Si", 0.3333, 0.0, 0.458], ["Si", 0.1667, 0.1667, 0.458], ["Si", 0.3333, 0.5, 0.458], ["Si", 0.5, 0.8333, 0.458], ["Si", 0.5, 0.3333, 0.458], ["Si", 0.6667, 0.6667, 0.458], ["Si", 0.8333, 0.0, 0.458], ["Si", 0.6667, 0.1667, 0.458], ["Si", 0.8333, 0.5, 0.458], ["Si", 0.0, 0.8333, 0.458], ["Si", 0.0, 0.3333, 0.458], ["C", 1.0, 0.5, 0.4436], ["C", 0.1667, 0.8333, 0.4436], ["C", 0.0, 0.0, 0.4436], ["C", 0.1667, 0.3333, 0.4436], ["C", 0.3333, 0.6667, 0.4436], ["C", 0.3333, 0.1667, 0.4436], ["C", 0.5, 0.5, 0.4436], ["C", 0.6667, 0.8333, 0.4436], ["C", 0.5, 1.0, 0.4436], ["C", 0.6667, 0.3333, 0.4436], ["C", 0.8333, 0.6667, 0.4436], ["C", 0.8333, 0.1667, 0.4436], ["Si", 1.0, 0.5, 0.3999], ["Si", 0.1667, 0.8333, 0.3999], ["Si", 0.0, 0.0, 0.3999], ["Si", 0.1667, 0.3333, 0.3999], ["Si", 0.3333, 0.6667, 0.3999], ["Si", 0.3333, 0.1667, 0.3999], ["Si", 0.5, 0.5, 0.3999], ["Si", 0.6667, 0.8333, 0.3999], ["Si", 0.5, 1.0, 0.3999], ["Si", 0.6667, 0.3333, 0.3999], ["Si", 0.8333, 0.6667, 0.3999], ["Si", 0.8333, 0.1667, 0.3999], ["C", 0.1667, 0.6667, 0.3853], ["C", 0.3333, 0.0, 0.3853], ["C", 0.1667, 0.1667, 0.3853], ["C", 0.3333, 0.5, 0.3853], ["C", 0.5, 0.8333, 0.3853], ["C", 0.5, 0.3333, 0.3853], ["C", 0.6667, 0.6667, 0.3853], ["C", 0.8333, 0.0, 0.3853], ["C", 0.6667, 0.1667, 0.3853], ["C", 0.8333, 0.5, 0.3853], ["C", 0.0, 0.8333, 0.3853], ["C", 0.0, 0.3333, 0.3853], ["H", 0.1667, 0.6667, 0.3606], ["H", 0.3333, 0.0, 0.3606], ["H", 0.1667, 0.1667, 0.3606], ["H", 0.3333, 0.5, 0.3606], ["H", 0.5, 0.8333, 0.3606], ["H", 0.5, 0.3333, 0.3606], ["H", 0.6667, 0.6667, 0.3606], ["H", 0.8333, 0.0, 0.3606], ["H", 0.6667, 0.1667, 0.3606], ["H", 0.8333, 0.5, 0.3606], ["H", 0.0, 0.8333, 0.3606], ["H", 0.0, 0.3333, 0.3606], ["Si", 1.0, 0.5007, 0.9994], ["Si", 0.1678, 0.8352, 0.9995], ["Si", 0.9968, 0.0, 0.0008], ["Si", 0.1635, 0.3325, 0.0007], ["Si", 0.3323, 0.6663, 0.9997], ["Si", 0.3284, 0.1668, 0.9995], ["Si", 0.5032, 0.4993, 0.0009], ["Si", 0.6629, 0.8312, 0.9996], ["Si", 0.4964, 0.0029, 0.9985], ["Si", 0.6667, 0.3328, 0.0005], ["Si", 0.8346, 0.667, 0.0006], ["Si", 0.8315, 0.1674, 0.0], ["C", 0.1663, 0.6674, 0.0138], ["C", 0.3312, 0.0018, 0.0141], ["C", 0.164, 0.1666, 0.0148], ["C", 0.334, 0.4996, 0.014], ["C", 0.4982, 0.8352, 0.0133], ["C", 0.498, 0.3309, 0.0143], ["C", 0.6678, 0.6674, 0.0149], ["C", 0.8294, 0.999, 0.0142], ["C", 0.6645, 0.1656, 0.0141], ["C", 0.8339, 0.5006, 0.0145], ["C", 0.0006, 0.8338, 0.0143], ["C", 0.9988, 0.3347, 0.0146], ["Si", 0.1665, 0.6668, 0.0577], ["Si", 0.3329, 0.0004, 0.0578], ["Si", 0.1663, 0.1665, 0.0582], ["Si", 0.3335, 0.4998, 0.0579], ["Si", 0.4998, 0.8341, 0.0575], ["Si", 0.4993, 0.3324, 0.058], ["Si", 0.6671, 0.6669, 0.0582], ["Si", 0.8321, 0.9996, 0.0579], ["Si", 0.6659, 0.166, 0.0578], ["Si", 0.8337, 0.5002, 0.058], ["Si", 0.0003, 0.8332, 0.058], ["Si", 0.9997, 0.3337, 0.058], ["C", 0.1667, 0.5, 0.0725], ["C", 0.3333, 0.8333, 0.0725], ["C", 0.1667, 1.0, 0.0725], ["C", 0.3333, 0.3333, 0.0725], ["C", 0.5, 0.6667, 0.0725], ["C", 0.5, 0.1667, 0.0725], ["C", 0.6667, 0.5, 0.0725], ["C", 0.8333, 0.8333, 0.0725], ["C", 0.6667, 1.0, 0.0725], ["C", 0.8333, 0.3333, 0.0725], ["C", 0.0, 0.6667, 0.0725], ["C", 0.0, 0.1667, 0.0725], ["Si", 0.1667, 0.5, 0.1162], ["Si", 0.3333, 0.8333, 0.1162], ["Si", 0.1667, 1.0, 0.1162], ["Si", 0.3333, 0.3333, 0.1162], ["Si", 0.5, 0.6667, 0.1162], ["Si", 0.5, 0.1667, 0.1162], ["Si", 0.6667, 0.5, 0.1162], ["Si", 0.8333, 0.8333, 0.1162], ["Si", 0.6667, 1.0, 0.1162], ["Si", 0.8333, 0.3333, 0.1162], ["Si", 0.0, 0.6667, 0.1162], ["Si", 0.0, 0.1667, 0.1162], ["C", 0.1667, 0.6667, 0.1307], ["C", 0.3333, 0.0, 0.1307], ["C", 0.1667, 0.1667, 0.1307], ["C", 0.3333, 0.5, 0.1307], ["C", 0.5, 0.8333, 0.1307], ["C", 0.5, 0.3333, 0.1307], ["C", 0.6667, 0.6667, 0.1307], ["C", 0.8333, 0.0, 0.1307], ["C", 0.6667, 0.1667, 0.1307], ["C", 0.8333, 0.5, 0.1307], ["C", 0.0, 0.8333, 0.1307], ["C", 0.0, 0.3333, 0.1307], ["Si", 0.1667, 0.6667, 0.1743], ["Si", 0.3333, 0.0, 0.1743], ["Si", 0.1667, 0.1667, 0.1743], ["Si", 0.3333, 0.5, 0.1743], ["Si", 0.5, 0.8333, 0.1743], ["Si", 0.5, 0.3333, 0.1743], ["Si", 0.6667, 0.6667, 0.1743], ["Si", 0.8333, 0.0, 0.1743], ["Si", 0.6667, 0.1667, 0.1743], ["Si", 0.8333, 0.5, 0.1743], ["Si", 0.0, 0.8333, 0.1743], ["Si", 0.0, 0.3333, 0.1743], ["C", 1.0, 0.5, 0.1887], ["C", 0.1667, 0.8333, 0.1887], ["C", 0.0, 0.0, 0.1887], ["C", 0.1667, 0.3333, 0.1887], ["C", 0.3333, 0.6667, 0.1887], ["C", 0.3333, 0.1667, 0.1887], ["C", 0.5, 0.5, 0.1887], ["C", 0.6667, 0.8333, 0.1887], ["C", 0.5, 1.0, 0.1887], ["C", 0.6667, 0.3333, 0.1887], ["C", 0.8333, 0.6667, 0.1887], ["C", 0.8333, 0.1667, 0.1887], ["Si", 1.0, 0.5, 0.2324], ["Si", 0.1667, 0.8333, 0.2324], ["Si", 0.0, 0.0, 0.2324], ["Si", 0.1667, 0.3333, 0.2324], ["Si", 0.3333, 0.6667, 0.2324], ["Si", 0.3333, 0.1667, 0.2324], ["Si", 0.5, 0.5, 0.2324], ["Si", 0.6667, 0.8333, 0.2324], ["Si", 0.5, 1.0, 0.2324], ["Si", 0.6667, 0.3333, 0.2324], ["Si", 0.8333, 0.6667, 0.2324], ["Si", 0.8333, 0.1667, 0.2324], ["C", 0.1667, 0.6667, 0.2469], ["C", 0.3333, 0.0, 0.2469], ["C", 0.1667, 0.1667, 0.2469], ["C", 0.3333, 0.5, 0.2469], ["C", 0.5, 0.8333, 0.2469], ["C", 0.5, 0.3333, 0.2469], ["C", 0.6667, 0.6667, 0.2469], ["C", 0.8333, 0.0, 0.2469], ["C", 0.6667, 0.1667, 0.2469], ["C", 0.8333, 0.5, 0.2469], ["C", 0.0, 0.8333, 0.2469], ["C", 0.0, 0.3333, 0.2469], ["H", 0.1667, 0.6667, 0.2716], ["H", 0.3333, 0.0, 0.2716], ["H", 0.1667, 0.1667, 0.2716], ["H", 0.3333, 0.5, 0.2716], ["H", 0.5, 0.8333, 0.2716], ["H", 0.5, 0.3333, 0.2716], ["H", 0.6667, 0.6667, 0.2716], ["H", 0.8333, 0.0, 0.2716], ["H", 0.6667, 0.1667, 0.2716], ["H", 0.8333, 0.5, 0.2716], ["H", 0.0, 0.8333, 0.2716], ["H", 0.0, 0.3333, 0.2716], ["Zr", 0.0631, 0.6818, 0.9258], ["O", 0.4792, 0.0111, 0.9609], ["Zr", 0.3731, 0.3278, 0.8762], ["O", 0.0765, 0.5084, 0.9034], ["O", 0.0148, 0.503, 0.6696], ["O", 0.2534, 0.1299, 0.9043], ["Zr", 0.3218, 0.3185, 0.7728], ["O", 0.8571, 0.818, 0.7359], ["O", 0.2756, 0.6953, 0.8397], ["O", 0.8016, 0.8446, 0.793], ["O", 0.4358, 0.2661, 0.8364], ["O", 0.3392, 0.6701, 0.6713], ["O", 0.494, 0.7379, 0.8947], ["O", 0.838, 0.179, 0.9626], ["O", 0.5488, 0.321, 0.9022], ["Zr", 0.1325, 0.1715, 0.7013], ["O", 0.7884, 0.5892, 0.7954], ["O", 0.111, 0.9551, 0.8459], ["O", 0.1333, 0.2867, 0.7921], ["O", 0.334, 0.1681, 0.6711], ["Zr", 0.1552, 0.6116, 0.703], ["O", 0.3112, 0.1647, 0.961], ["O", 0.0068, 0.9977, 0.6709], ["O", 0.9866, 0.9941, 0.9634], ["O", 0.9891, 0.1438, 0.735], ["Zr", 0.4245, 0.8456, 0.865], ["O", 0.1477, 0.8299, 0.7997], ["Al", 0.2157, 0.2344, 0.9359], ["O", 0.1747, 0.8372, 0.9611], ["O", 0.842, 0.3184, 0.7355], ["Al", 0.1408, 0.6669, 0.8135], ["O", 0.5168, 0.5303, 0.8596], ["O", 0.6562, 0.8259, 0.6699], ["O", 0.8138, 0.9093, 0.8929], ["O", 0.8396, 0.6683, 0.9617], ["O", 0.6596, 0.6509, 0.9131], ["Zr", 0.2977, 0.0351, 0.8192], ["O", 0.6506, 0.4972, 0.7292], ["Zr", 0.9764, 0.8029, 0.7017], ["O", 0.1627, 0.9997, 0.7177], ["O", 0.5215, 0.5036, 0.963], ["O", 0.0459, 0.1838, 0.9138], ["O", 0.3156, 0.1411, 0.7798], ["O", 0.5875, 0.75, 0.7417], ["O", 0.8411, 0.6748, 0.6694], ["O", 0.4416, 0.9916, 0.8319], ["O", 0.8309, 0.1763, 0.6697], ["O", 0.4987, 0.0518, 0.8925], ["Zr", 0.9695, 0.3134, 0.9309], ["O", 0.5116, 0.1737, 0.718], ["O", 0.6566, 0.812, 0.9615], ["Zr", 0.9403, 0.7777, 0.8194], ["O", 0.0164, 0.8551, 0.9112], ["O", 0.3408, 0.8177, 0.7193], ["Zr", 0.7158, 0.2041, 0.7024], ["O", 0.775, 0.6986, 0.8497], ["Zr", 0.4585, 0.623, 0.9333], ["Zr", 0.3368, 0.9927, 0.7022], ["O", 0.1607, 0.3162, 0.6696], ["Al", 0.7623, 0.9567, 0.8191], ["O", 0.986, 0.3485, 0.8391], ["Al", 0.6339, 0.2309, 0.8844], ["Zr", 0.6883, 0.6404, 0.7607], ["Al", 0.0541, 0.2382, 0.83], ["O", 0.3372, 0.4128, 0.9163], ["Zr", 0.9318, 0.4537, 0.8669], ["O", 0.6688, 0.0083, 0.7215], ["O", 0.1779, 0.2428, 0.8569], ["Zr", 0.8403, 0.8428, 0.9347], ["O", 0.1537, 0.3229, 0.9628], ["O", 0.1708, 0.8346, 0.6706], ["O", 0.3262, 0.3098, 0.7262], ["O", 0.2587, 0.8177, 0.9038], ["O", 0.5011, 0.9955, 0.6711], ["O", 0.8072, 0.2713, 0.8989], ["Zr", 0.0331, 0.0295, 0.8808], ["O", 0.8622, 0.5541, 0.9066], ["Zr", 0.6804, 0.4807, 0.9319], ["Zr", 0.5227, 0.8107, 0.703], ["O", 0.6191, 0.8529, 0.8446], ["Zr", 0.3476, 0.0092, 0.928], ["Zr", 0.6299, 0.4769, 0.8296], ["Zr", 0.0119, 0.3608, 0.7621], ["O", 0.6612, 0.3292, 0.6704], ["O", 0.005, 0.5029, 0.961], ["O", 0.9268, 0.0548, 0.8392], ["O", 0.3361, 0.6598, 0.9619], ["O", 0.9903, 0.6293, 0.839], ["O", 0.0311, 0.6755, 0.7224], ["Al", 0.6512, 0.7369, 0.8737], ["O", 0.5093, 0.4843, 0.7888], ["O", 0.6734, 0.3432, 0.9632], ["O", 0.7853, 0.0757, 0.7878], ["Zr", 0.7994, 0.9738, 0.7512], ["O", 0.1601, 0.463, 0.7303], ["Zr", 0.5139, 0.3619, 0.6993], ["O", 0.0761, 0.5327, 0.7857], ["O", 0.7115, 0.3603, 0.8525], ["O", 0.5003, 0.4933, 0.6693]]}, "definitions": "The barrier for holes is the channel's valence edge less the insulator's, and that for electrons is the insulator's conduction edge less the channel's. By our own rule, the glass's valence edge passes over one filled level for every 20 anions, which in oxides usually puts it 0.2 to 0.7 eV under the highest, and with nitrogen can put it further. Its conduction edge passes over up to as many empty levels that are spread over fewer than ten atoms.", "run_times": ["r²SCAN and HSE06 on the channel's crystal (8 atoms): 8 s on 16 vCPUs (Intel Xeon).", "melt, quench and vibrations of the glass with PET-MAD, 6 runs (116 atoms): 927 to 3,151 s each on 4 vCPUs (AMD EPYC, Intel Xeon).", "r²SCAN relaxation of the glass in the DFT code, 6 runs (116 atoms): 116 to 660 s each on 16 vCPUs (AMD EPYC, Intel Xeon).", "levels of the glass in the DFT code, once with HSE06 and twice with dielectric-dependent PBE0, 6 runs (116 atoms): 345 to 671 s each on 16 vCPUs (AMD EPYC, Intel Xeon).", "melt and quench of the insulator on the channel with PET-MAD, 10 runs (267 atoms): 910 to 1,683 s each on 16 vCPUs (AMD EPYC, Intel Xeon).", "r²SCAN relaxation of the stack in the DFT code, 10 runs (363 atoms): 158 to 674 s each on 16 vCPUs (AMD EPYC, Intel Xeon)."]}